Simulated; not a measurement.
{"formula": "Sr2HoReO6", "space_group": "Fm-3m", "property": "orbital make-up of the electronic states", "method": {"name": "r²SCAN, with Löwdin's projections of the states", "program": "our DFT code", "known_error": "In our tests on 61 crystals, our DFT code and VASP agreed within 0.05 eV on a centre and 1 point on a share nine times in ten, but another choice of orbitals often changes a share by 10 to 60% of itself, and typically moves a centre by 0.1 eV, or by 0.3 for an early metal's d and 0.7 for a metal's p."}, "notes": ["Our DFT code projects the states on free atoms' orbitals, made orthogonal by Löwdin's method, and our own script averages over energy, so counts and shares are approximate.", "A shell's centre is the mean energy of the middle 80% of its filled states, over all its element's atoms, and its marks are the means around their 10% and 90% points. Its count includes its share of the bonds, so a formally empty shell has one too.", "What a shell has below the lowest energy that is counted, as in the 2s bands of N, O and F, is left out, so its count can be short.", "Energies are from the Fermi level, and states are counted down to −12 eV. A shell may have gaps between its marks, so its centre is a mean and needn't be a level. Weight in a distant band can pull a mark far out, and the centre too.", "Densities of states are of both spins, and are converged to about 5%, except beside narrow peaks and in dips. Those at the Fermi level are averaged over about 0.1 eV, so beside a steep edge they take in its tail.", "The rest of the states lies in shells that aren't named, such as most elements' outer s, or in no orbital, as between the atoms. Most metals' empty p shells aren't projected on, so their neighbours' counts and shares take in part of that weight.", "The empty d shell of Sr is projected on for the shares, and not for the counts.", "The d shells of Sr and Ho are wide enough to take in part of the neighbours' states, so their weight in the filled states and at the Fermi level can be too high.", "These states are calculated without spin–orbit coupling, which would split Re 5d.", "The remaining notes are on the crystal's structure and ground state.", "Ho is calculated as trivalent, with its 4f electrons held in the core, so their moment and levels are left out. Its PAW file is pslibrary's, regenerated with an added f projector that was set by agreement with VASP.", "Without a U, r²SCAN can turn an insulating oxide or halide with moments into a metal.", "The ground state's values with spin–orbit coupling are our DFT code's without it, plus the changes that VASP finds in r²SCAN, since our DFT code can't add it with our PAW files that hold 4f electrons in the core.", "The magnetic orders were compared without spin–orbit coupling, which is strong on Re, and can change which is lowest.", "r²SCAN can give a metal moments that are too large, or that the real one lacks, and can choose the wrong order."], "structure": {"cell": {"a": 8.247}, "sites": [["Sr", "8c", 0.25, 0.25, 0.25], ["Ho", "4a", 0, 0, 0], ["Re", "4b", 0.5, 0.5, 0.5], ["O", "24e", 0.2639, 0, 0]], "relaxed_in": "r²SCAN", "starting_structure": "a calculated one from the Materials Project"}, "values": {"filled_shells": {"Ho 5d": {"electrons_per_atom": 1.5, "centre_eV": -5.19, "lower_mark_eV": -7.2, "upper_mark_eV": -2.4}, "Re 5d": {"electrons_per_atom": 4.3, "centre_eV": -5.25, "lower_mark_eV": -7.3, "upper_mark_eV": -0.2}, "O 2p": {"electrons_per_atom": 5.0, "centre_eV": -4.66, "lower_mark_eV": -6.9, "upper_mark_eV": -3.1}}, "states_at_the_fermi_level_per_eV_per_atom": 0.34, "mean_states_per_eV_per_atom_in_ranges_from_the_fermi_level": {"−1.5 to 0 eV": 0.13, "−0.3 to 0 eV": 0.34, "0 to 0.3 eV": 0.26, "0 to 1.5 eV": 0.19}, "shares_at_the_fermi_level_percent": {"Re 5d": 57, "O 2p": 34, "Sr 4d": 4, "Ho 5d": 1, "the rest": 3}, "states_at_the_fermi_level_per_eV_per_atom_of_its_element": {"Sr 4d": 0.072, "Ho 5d": 0.042, "Re 5d": 1.94, "O 2p": 0.19}}, "ground_state": {"method": "r²SCAN", "program": "our DFT code", "energy_above_hull_meV_per_atom": 52, "magnetic_order_without_4f_moments": "ferromagnetic"}, "notes_on_the_results": {"notes": ["Within 1.5 eV of the Fermi level the density of states, per eV and atom and averaged over about 0.1 eV, is highest (0.38) at −0.05 eV. It stays above half of that from −0.42 to +0.33 eV. Unaveraged, it is under 0.002, as in a gap or a very light band, from about −2.62 to −1.02 eV.", "The remaining notes are on the crystal's structure and ground state.", "Spin–orbit coupling takes the ground state's density of states at the Fermi level from 0.34 to 0.26 per eV per atom."]}, "run_times": {"this_property": ["Our DFT code, r²SCAN single point with density of states, 2 runs (10 atoms, 9×9×9 k-mesh, 16×16×16 k-mesh for the density of states, spin-polarised): 35 to 39 s each on 16 vCPUs (AMD EPYC).", "Of these, the runs added for the analysis of the shells (methods run: r²SCAN) used 9.3 vCPU-minutes.", "Of these, the runs added for the analysis of the Fermi level (methods run: r²SCAN) used 10 vCPU-minutes.", "A calculation may also rest on runs that weren't added for it."]}}